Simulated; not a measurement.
{"formula": "SrZrPt2", "space_group": "P4/mmm", "property": "Bader charges", "method": {"name": "r²SCAN, with Bader's analysis of the density", "program": "our DFT code", "known_error": "In our tests on over 100 crystals, our DFT code's and VASP's mean charges of an element differed by 0.01 e in the median, and by about 0.3 e at most, in perchlorates, where our DFT code's match a calculation with all the electrons."}, "notes": ["A Bader charge is not an oxidation state: in a salt it's usually smaller, and in an alloy it also counts how the atoms share the space.", "Our own script averages the atoms' charges, and gives any maximum of the density on a bond between two like atoms of a non-metal or metalloid to those atoms.", "Electrons between the atoms, as in an electride, count as an atom's unless the density has a maximum there.", "The values leave out spin–orbit coupling."], "structure": {"cell": {"a": 3.422, "c": 7.439}, "sites": [["Sr", "1a", 0, 0, 0], ["Zr", "1b", 0, 0, 0.5], ["Pt", "2h", 0.5, 0.5, 0.3061]], "relaxed_in": "r²SCAN", "starting_structure": "a calculated one from the Alexandria database"}, "values": {"mean_charges_e": {"Sr": 1.32, "Zr": 1.84, "Pt": -1.58}, "mean_basin_volumes_Å3": {"Sr": 18.5, "Zr": 12.9, "Pt": 27.9}}, "ground_state": {"method": "r²SCAN", "program": "our DFT code", "energy_above_hull_meV_per_atom": 67, "magnetic_order": "none"}, "run_times": {"this_property": ["Our DFT code, r²SCAN single point with Bader charges (4 atoms, 2,352 k-points): 31 s on 4 vCPUs (Intel Xeon)."]}}